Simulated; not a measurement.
{"formula": "Sc11Pd4Ga9", "space_group": "Cmmm", "property": "orbital make-up of the electronic states", "method": {"name": "r²SCAN, with Löwdin's projections of the states", "program": "our DFT code", "known_error": "In our tests on 61 crystals, our DFT code and VASP agreed within 0.05 eV on a centre and 1 point on a share nine times in ten, but another choice of orbitals often changes a share by 10 to 60% of itself, and typically moves a centre by 0.1 eV, or by 0.3 for an early metal's d and 0.7 for a metal's p."}, "notes": ["Our DFT code projects the states on free atoms' orbitals, made orthogonal by Löwdin's method, and our own script averages over energy, so counts and shares are approximate.", "A shell's centre is the mean energy of the middle 80% of its filled states, over all its element's atoms, and its marks are the means around their 10% and 90% points. Its count includes its share of the bonds, so a formally empty shell has one too.", "Energies are from the Fermi level, and states are counted down to −12 eV, or −17 for Sc 3d, Ga 4s and Ga 4p. A shell may have gaps between its marks, so its centre is a mean and needn't be a level. Weight in a distant band can pull a mark far out, and the centre too.", "Densities of states are of both spins, and are converged to about 5%, except beside narrow peaks and in dips. Those at the Fermi level are averaged over about 0.1 eV, so beside a steep edge they take in its tail.", "The rest of the states lies in shells that aren't named, such as most elements' outer s, or in no orbital, as between the atoms. Most metals' empty p shells aren't projected on, so their neighbours' counts and shares take in part of that weight.", "The d shell of Sc is wide enough to take in part of the neighbours' states, so its weight in the filled states and at the Fermi level can be too high."], "caution": "The crystal's structure or ground state is in some doubt; see the notes after the results.", "structure": {"cell": {"a": 13.295, "b": 20.041, "c": 3.313}, "sites": [["Sc", "2a", 0, 0, 0], ["Sc", "4g", 0.2974, 0, 0], ["Sc", "4i", 0, 0.1613, 0], ["Sc", "4i", 0, 0.367, 0], ["Sc", "8p", 0.2347, 0.1744, 0], ["Pd", "8q", 0.1549, 0.3984, 0.5], ["Ga", "2c", 0.5, 0, 0.5], ["Ga", "8q", 0.1042, 0.2631, 0.5], ["Ga", "8q", 0.1412, 0.072, 0.5]], "relaxed_in": "r²SCAN", "starting_structure": "a calculated one from the Alexandria database"}, "values": {"filled_shells": {"Sc 3d": {"electrons_per_atom": 1.8, "centre_eV": -2.06, "lower_mark_eV": -5.4, "upper_mark_eV": -0.3}, "Pd 4d": {"electrons_per_atom": 9.2, "centre_eV": -4.09, "lower_mark_eV": -4.8, "upper_mark_eV": -2.9}, "Ga 4s": {"electrons_per_atom": 1.2, "centre_eV": -6.55, "lower_mark_eV": -8.5, "upper_mark_eV": -2.9}, "Ga 4p": {"electrons_per_atom": 2.5, "centre_eV": -2.52, "lower_mark_eV": -5.9, "upper_mark_eV": -0.7}}, "states_at_the_fermi_level_per_eV_per_atom": 0.48, "mean_states_per_eV_per_atom_in_ranges_from_the_fermi_level": {"−1.5 to 0 eV": 0.52, "−0.3 to 0 eV": 0.49, "0 to 0.3 eV": 0.46, "0 to 1.5 eV": 0.72}, "shares_at_the_fermi_level_percent": {"Sc 3d": 66, "Ga 4p": 19, "Pd 4d": 4, "Ga 4s": 2, "the rest": 10}, "states_at_the_fermi_level_per_eV_per_atom_of_its_element": {"Sc 3d": 0.68, "Pd 4d": 0.11, "Ga 4s": 0.027, "Ga 4p": 0.24}}, "ground_state": {"method": "r²SCAN", "program": "our DFT code", "energy_above_hull_meV_per_atom": 7, "magnetic_order": "ferromagnetic", "kind_of_order_is_decided_in_this_method": false}, "notes_on_the_results": {"notes": ["Within 1.5 eV of the Fermi level the density of states, per eV and atom and averaged over about 0.1 eV, is highest (1.04) at the upper end of that range. Within 1.5 eV of the Fermi level it is lowest (0.40) at −0.55 eV.", "The remaining notes are on the crystal's structure and ground state.", "The magnetic order is undecided, since the lowest states are too close to rank with confidence. DFT often gives a metal weak moments that the real one lacks, so this one's may not be real."]}, "run_times": {"this_property": ["Our DFT code, r²SCAN single point with density of states (24 atoms, 176 k-points, 720-point k-mesh for the density of states, spin-polarised): 3.6 min on 16 vCPUs (AMD EPYC)."]}}